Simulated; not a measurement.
{"formula": "TiNiAs", "space_group": "P-62m", "property": "electric field gradients and quadrupole couplings", "method": {"name": "r²SCAN", "program": "our DFT code", "known_error": "In our tests on 74 crystals, none a known magnet or with a U, 83 quadrupole couplings lay typically 10% from the measured ones, but small ones can be far off, and in four salts with nearly degenerate d orbitals Fe's Mössbauer splittings were mostly 1.6 to 3 times too large."}, "notes": ["The gradients are for atoms at rest. Vzz is the tensor's principal value of largest size. A coupling is the size of eQVzz/h, for the isotope's tabulated quadrupole moment Q (Stone, IAEA, INDC(NDS)-0833, 2021). A site's number counts its element's sites in the structure's order.", "The gradient at Ni is less sure than the known error says. In our repeats of gradients over 0.3 × 10²¹ V/m² that passed our other checks, our DFT code's and VASP's sizes differed by over a quarter at 17 of 48 sites of Ni and 12 of 44 of Ir, against 4% of all others.", "The gradients are those of the magnetic state, whose order, uneven filling of the orbitals or slight distortion can give a site a gradient or an asymmetry that the structure's symmetry forbids. Where it makes a site's atoms differ, the largest is given. An NQR line leaves out the hyperfine field of that order, which would split it.", "The remaining notes are on the crystal's structure and ground state.", "r²SCAN can give a metal moments that are too large, or that the real one lacks, and can choose the wrong order."], "caution": "Some of these results are doubtful; see the notes after them.", "values": {"sites": {"Ti": {"Vzz_1e21_V_per_m2": -1.05, "asymmetry": 0.59, "isotope": "49Ti", "quadrupole_coupling_size_MHz": 6.25, "highest_NQR_line_MHz": 1.29}, "Ni": {"Vzz_1e21_V_per_m2": -0.45, "asymmetry": 0.8, "isotope": "61Ni", "quadrupole_coupling_size_MHz": 1.76, "highest_NQR_line_MHz": 0.968}, "As1": {"Vzz_1e21_V_per_m2": 3.52, "asymmetry": 0.0, "Vzz_axis": "along c", "isotope": "75As", "quadrupole_coupling_size_MHz": 26.5, "highest_NQR_line_MHz": 13.2}, "As2": {"Vzz_1e21_V_per_m2": -5.0, "asymmetry": 0.0, "Vzz_axis": "along c", "isotope": "75As", "quadrupole_coupling_size_MHz": 37.6, "highest_NQR_line_MHz": 18.8}}}, "structure": {"cell": {"a": 6.173, "c": 3.737}, "sites": [["Ti", "3f", 0.417, 0, 0], ["Ni", "3g", 0.7494, 0, 0.5], ["As", "1a", 0, 0, 0], ["As", "2d", "1/3", "2/3", 0.5]], "relaxed_in": "r²SCAN", "starting_structure": "a calculated one from the Open Quantum Materials Database"}, "ground_state": {"method": "r²SCAN", "program": "our DFT code", "energy_above_hull_meV_per_atom": 22, "magnetic_order": "antiferromagnetic"}, "notes_on_the_results": {"notes": ["By Löwdin's projections, As1's p orbital along the axis of Vzz holds 1.34 electrons, and the two across it 1.34 each on average; As2's p orbital along the axis of Vzz holds 1.36 electrons, and the two across it 1.32 each on average. These counts move charge from anions to cations, so they compare only between sites with like neighbours, and to about 0.03 electron. In our tests an imbalance of under 0.2 electron followed the gradient poorly.", "At Ti and Ni, a coarser mesh of k-points may change the gradient by up to a quarter, or by 0.04 × 10²¹ V/m² where it is small.", "Where the asymmetry is near 1, Vzz's sign and axis say little.", "The remaining notes are on the crystal's structure and ground state.", "The crystal lies 22 meV per atom above another structure of this formula, one from the Materials Project in space group Pnma.", "The ground state's bands, in r²SCAN, touch or overlap only slightly, and that functional can close a real gap."]}, "run_times": {"this_property": ["Our DFT code, r²SCAN single point with electric field gradients, 2 runs (18 atoms, spin-polarised): 30 s (448 k-points) and 65 s (1,089 k-points) on 16 vCPUs (AMD EPYC).", "Our DFT code, r²SCAN single point (18 atoms, 448 k-points, spin-polarised): 49 s on 16 vCPUs (AMD EPYC).", "Together these used 38 vCPU-minutes."]}}